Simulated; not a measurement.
{"formula": "Na3WO4Cl", "space_group": "P4/nmm", "property": "relaxed structure and ground state", "method": {"name": "B3LYP", "program": "dft", "in_general": "The crystal is relaxed with density functional theory in a plane-wave PAW code, using B3LYP, a hybrid functional that was fitted to molecules, with a fifth of exact exchange, with spin. DFT starts from a learned potential's guess (PET-MAD or PET-OMat) where that lies near the starting structure, and from the starting structure too where the guess goes far. A few collinear magnetic orders are tried wherever a moment survives, and the relaxation keeps the starting symmetry unless such an order lowers it. All this is at 0 K, for perfectly ordered crystals, without zero-point energy, spin–orbit coupling, a Hubbard U or long-range dispersion forces. Here r²SCAN relaxes each crystal first and searches its magnetic orders. B3LYP then relaxes it again on a coarser k-mesh, and its energy is corrected to the usual mesh by the change that r²SCAN shows between the two. In HSE06, where we tested it, that leaves an error of about 2 meV per atom in an insulator, and up to 20 in a metal. Where both functionals give a crystal no moments and a gap of over 0.15 eV, and r²SCAN shows that the coarser mesh displaces its structure, that is corrected in the same way."}, "values": {"volume_Å3_per_atom": 17.13, "density_g_per_cm3": 3.79, "formation_energy_eV_per_atom": -2.313, "band_gap_eV": 6.49, "least_direct_gap_eV": 6.51, "magnetic_order": "none"}, "structure": {"origin_choice": 2, "cell": {"a": 7.565, "c": 5.389}, "sites": [["Na", "2c", 0.25, 0.25, 0.3574], ["Na", "4d", 0, 0, 0], ["W", "2b", 0.75, 0.25, 0.5], ["O", "8i", 0.25, 0.561, 0.3013], ["Cl", "2c", 0.25, 0.25, 0.8429]], "relaxed_in": "B3LYP", "starting_structure": "a measured one from the Crystallography Open Database", "before_relaxation": {"space_group": "P4/nmm", "origin_choice": 2, "cell": {"a": 7.518, "c": 5.36}, "sites": [["Na", "2c", 0.25, 0.25, 0.3603], ["Na", "4d", 0, 0, 0], ["W", "2b", 0.75, 0.25, 0.5], ["O", "8i", 0.25, 0.5611, 0.3019], ["Cl", "2c", 0.25, 0.25, 0.8435]]}}, "measured": ["Measured at an unlisted temperature: a = 7.518 Å and c = 5.360 Å (Han et al., Journal of Solid State Chemistry, 2016; COD 1561544). The relaxed volume is 1.8% larger. In the measured cell, the relaxed fractional coordinates put every atom within 0.02 Å of its measured place."], "notes_on_the_results": {"notes": ["Relaxed Na₃WO₄Cl: space group P4/nmm, 18 atoms in the primitive cell, 17.13 Å³ per atom, 3.79 g/cm³", "Neighbours: Na1 has 4 O at 2.37 Å and 2 Cl at 2.62 and 2.77 Å [NaO₄Cl₂ octahedron, angles 83 to 97°]. Na2 has 4 O at 2.54 Å and 2 Cl at 2.81 Å [NaO₄Cl₂ octahedron, angles 79 to 101°]. W has 4 O at 1.79 Å [WO₄ tetrahedron]. O has 1 W at 1.79 Å and 3 Na (1 at 2.37 and 2 at 2.54 Å). Cl has 6 Na (1 at 2.62, 1 at 2.77 and 4 at 2.81 Å). The shortest Na–Na distance is 3.30 Å and Na–W 3.80 Å.", "Formation energy: −2.313 eV per atom, from bcc Na (space group Im-3m), bcc W (space group Im-3m), O₂ molecules and Cl₂ molecules.", "Magnetism: no moments.", "r²SCAN had relaxed the crystal to 16.44 Å³ per atom.", "Band gap (B3LYP): 6.49 eV, indirect, from R to Γ. The least direct gap is 6.51 eV, at Γ. On this structure r²SCAN's gap is 5.22 eV, from A to Γ, and its least direct gap is 5.24 eV."]}, "run_times": {"this_calculation": ["r²SCAN single point, 4 runs (18 atoms): from 9 s (45 k-points, spin-polarised) to 20 s (175 k-points) on 4 vCPUs, summing to 48 s.", "r²SCAN relaxation (18 atoms, 45 k-points, 4 steps): 8 s on 4 vCPUs (AMD EPYC).", "B3LYP relaxation (18 atoms, 3×3×3 k-mesh, 6 steps): 50 s on 16 vCPUs (Intel Xeon).", "r²SCAN single point with band energies (18 atoms, 45 k-points, bands at 39 k-points): 16 s on 16 vCPUs (Intel Xeon).", "r²SCAN single point with band energies (18 atoms, 45 k-points, bands at 23 k-points): 19 s on 4 vCPUs (Intel Xeon).", "B3LYP single point with band energies (18 atoms, 16 k-points, bands at 1 k-point): 26 s on 16 vCPUs (Intel Xeon).", "Together these used 30 vCPU-minutes."]}}